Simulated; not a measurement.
{"formula": "Ni5ZrO4(BO3)2", "space_group": "Pmc2_1", "property": "Bader charges", "method": {"name": "r²SCAN+U (U = 2.4 eV on Ni), with Bader's analysis of the density", "program": "our DFT code", "known_error": "In our tests on over 100 crystals, our DFT code's and VASP's mean charges of an element differed by 0.01 e in the median, and by about 0.3 e at most, in perchlorates, where our DFT code's match a calculation with all the electrons."}, "notes": ["Sites are numbered by element in the order of the structure's list, and are given only where an element's atoms differ by 0.05 e or more.", "A Bader charge is not an oxidation state: in a salt it's usually smaller, and in an alloy it also counts how the atoms share the space.", "Our own script averages the atoms' charges, and gives any maximum of the density on a bond between two like atoms of a non-metal or metalloid to those atoms.", "The remaining notes are on the crystal's structure and ground state.", "In our tests on oxides of divalent Mn or Ni, the gap in r²SCAN with a U was mostly too narrow, by up to 1.8 eV.", "r²SCAN+U can choose the wrong magnetic order, or give one to a crystal that really has none."], "caution": "The crystal's structure or ground state is in some doubt; see the notes after the results.", "structure": {"cell": {"a": 3.116, "b": 9.248, "c": 12.38}, "sites": [["Ni", "2a", 0, 0.2311, 0], ["Ni", "2a", 0, 0.2346, 0.2767], ["Ni", "2a", 0, 0.2376, 0.5681], ["Ni", "2b", 0.5, 0.0112, 0.1665], ["Ni", "2b", 0.5, 0.237, 0.7774], ["Zr", "2b", 0.5, 0.4878, 0.3987], ["B", "2b", 0.5, 0.0288, 0.4217], ["B", "2b", 0.5, 0.4759, 0.1417], ["O", "2a", 0, 0.1382, 0.7072], ["O", "2a", 0, 0.1419, 0.1376], ["O", "2a", 0, 0.3502, 0.4269], ["O", "2a", 0, 0.3677, 0.8585], ["O", "2b", 0.5, 0.1018, 0.5187], ["O", "2b", 0.5, 0.1039, 0.3252], ["O", "2b", 0.5, 0.1221, 0.9218], ["O", "2b", 0.5, 0.3764, 0.6373], ["O", "2b", 0.5, 0.3966, 0.0463], ["O", "2b", 0.5, 0.4014, 0.2387]], "relaxed_in": "r²SCAN+U (U = 2.4 eV on Ni)", "starting_structure": "a calculated one from the Materials Project"}, "values": {"mean_charges_e": {"Ni": 1.33, "Zr": 2.66, "B": 2.41, "O": -1.41}, "charges_of_unlike_sites_e": {"Ni1": 1.34, "Ni2": 1.33, "Ni3": 1.36, "Ni4": 1.33, "Ni5": 1.3, "O1": -1.25, "O2": -1.23, "O3": -1.31, "O4": -1.33, "O5": -1.49, "O6": -1.49, "O7": -1.47, "O8": -1.52, "O9": -1.52, "O10": -1.52}, "mean_basin_volumes_Å3": {"Ni": 8.9, "Zr": 9.7, "B": 1.6, "O": 12.1}}, "ground_state": {"method": "r²SCAN+U", "program": "our DFT code", "energy_above_hull_meV_per_atom": 51, "magnetic_order": "ferrimagnetic", "kind_of_order_is_decided_in_this_method": false}, "notes_on_the_results": {"notes": ["The remaining notes are on the crystal's structure and ground state.", "The magnetic order is undecided, since the lowest states are too close to rank with confidence."]}, "run_times": {"this_property": ["Our DFT code, r²SCAN+U single point with Bader charges (36 atoms, 96 k-points, spin-polarised): 2.3 min on 16 vCPUs (AMD EPYC)."]}}